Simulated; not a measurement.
{"formula": "Lu2WO6", "space_group": "P2/c", "property": "point defect", "of": {"defect": "N on O's site", "site": ["O", "4g", 0.012, 0.142, 0.8863]}, "method": {"name": "r²SCAN supercell at one k-point, searched from several starting structures in PBEsol, corrected for its size, and set against HSE06's band edges", "program": "VASP 6.6.1, with our DFT code for the band edges and the permittivity, and pydefect 0.10.1 for the correction", "known_error": "Twenty-four acceptors' levels were 0.26 eV from measured ones on average, and mostly too deep; formation energies were 0.5 eV off for Schottky and Frenkel pairs, nearly all in halides, and a like calculation of neutral oxygen vacancies was 0.8 eV off."}, "notes": ["The band edges are HSE06's, by our DFT code, 4.7 eV apart. Aligned by the mean electrostatic potential, HSE06's valence-band top lies 0.84 eV below r²SCAN's, and its conduction-band bottom 0.44 eV above r²SCAN's, whose gap is 3.43 eV with the supercell's settings. These values leave out spin–orbit coupling, which narrows the ground state's gap by 0.16 eV. Unless it is said below, a deep level stays put while those edges move, so its depth changes by that edge's shift.", "Only the nearest neighbours are listed, so longer bonds may be left out.", "The remaining notes are on the crystal's structure and ground state.", "In a wide-gap oxide of Ti, V, Nb, Ta, Mo or W, the gap in r²SCAN is typically 0 to 15% below the measured edge of absorption, by our tests.", "With spin–orbit coupling a gap in r²SCAN is usually too narrow, so it needn't be nearer the real one than the gap without."], "caution": "Some of these results are doubtful; see the notes after them.", "structure": {"cell": {"a": 7.536, "b": 5.258, "c": 11.195, "beta": 104.74}, "sites": [["Lu", "2e", 0, 0.1833, 0.25], ["Lu", "2f", 0.5, 0.2395, 0.25], ["Lu", "4g", 0.2963, 0.3167, 0.9213], ["W", "4g", 0.2213, 0.2438, 0.6132], ["O", "4g", 0.012, 0.142, 0.8863], ["O", "4g", 0.1326, 0.3466, 0.4499], ["O", "4g", 0.2105, 0.4827, 0.2291], ["O", "4g", 0.2894, 0.036, 0.7744], ["O", "4g", 0.3476, 0.0332, 0.0696], ["O", "4g", 0.4396, 0.4588, 0.604]], "relaxed_in": "r²SCAN", "starting_structure": "a measured one from the Crystallography Open Database"}, "values": {"stable_charges": null, "transition_levels": null, "formation_energy_with_fermi_level_at_valence_band_top_eV": null, "formation_energy_with_fermi_level_in_mid_gap_eV": null}, "ground_state": {"method": "r²SCAN", "program": "our DFT code", "energy_above_hull_meV_per_atom": 0, "magnetic_order": "none"}, "notes_on_the_results": {"notes": ["Charges from +3 to −1 were calculated, in a supercell of 72 atoms whose images lie 9.2 Å apart. There, at one mean-value k-point, away from Γ, VASP relaxed 19 defect structures with PBEsol, and then, with r²SCAN, the best at each charge that the defect held. A relaxation stops, often at its first step in the second functional, once it is predicted to gain under 4 meV more in the first or 8 meV in the second, and that gain is counted. One that runs out of steps may have up to 50 meV left. The size correction (after Kumagai and Oba) uses a static permittivity of 16 to 29 by axis. Of three sites it is on the one that is lowest at a charge of −1, by 0.02 and 0.08 eV in PBEsol. Its other charges were started only there, and on another site its levels may differ. Of the six sites that O has, only three were calculated.", "The defect's levels aren't settled, since r²SCAN puts Lu's 4f levels so high that they make much of the valence-band top, and would take a hole that belongs elsewhere.", "What follows is what came out all the same, and none of it is settled. As the Fermi level rises through the gap, the defect's charge goes from +3 to +2, then −1. (+3/+2) lies 1.58 eV above the valence-band top and 3.13 eV below the conduction-band bottom. (+2/−1) lies 1.97 eV above the valence-band top and 2.74 eV below the conduction-band bottom. It takes more than one electron at once (negative U), and there the charge +1 lies 0.20 eV higher and 0 lies 0.02 eV higher.", "At a charge of −1, it has 1 W at 1.76 Å and 2 Lu at 2.27 Å, where O had 1 W at 1.84 Å and 2 Lu at 2.28 Å. At a charge of +2, with one unpaired electron and 62% of the atoms' spin on one N, it has 1 O at 1.36 Å, 1 W at 2.02 Å and 1 Lu at 2.38 Å, where O had 1 W at 1.84 Å and 2 Lu at 2.28 Å (of which 1 Lu is now 2.81 Å away), and lies 0.8 Å off the site. At a charge of +3, it has 2 O at 1.43 Å and 1 Lu at 2.41 Å, where O had 1 W at 1.84 Å and 2 Lu at 2.28 Å (of which 1 Lu is now 3.34 Å away and 1 W is now 2.09 Å away), and lies 1.2 Å off the site.", "At a charge of +1 it can rearrange, but the best such structure that was found misses being stable by 0.20 eV where it comes nearest: it has 1 O at 1.49 Å, 1 W at 1.84 Å and 1 Lu at 2.46 Å, where O had 1 W at 1.84 Å and 2 Lu at 2.28 Å (of which 1 Lu is now 3.25 Å away), and lies 0.9 Å off the site.", "Formation energy, not settled: 2.30 eV with the Fermi level in mid-gap (−2.84 eV at the valence-band top and −0.05 eV at the conduction-band bottom), under the conditions of growth that favour the defect most, with chemical potentials, counted from the elements at 0 K, of −1.03 eV for N and −3.38 eV for O, in equilibrium with N₂ gas at 1000 K and 1 bar, elemental W and solid Lu₆WO₁₂ from the Materials Project. Where the energy is below zero, the defect would form until it had moved the Fermi level.", "At a charge of 0 the defect can capture an electron from the conduction-band bottom, which frees 2.76 eV. Its luminescence isn't settled, since its levels aren't, so these numbers are only for information. The atoms then move, by 3.0 amu^½ Å in mass-weighted distance, and give 1.24 eV to phonons, so the emission peaks at 1.52 eV. Of that relaxation, 0.32 eV is the correction for the cell's size, mostly for the ions' polarisation beyond it. The motion and its forces are only those within the cell. By the forces that set off that motion, the phonons' mean energy is 60 meV, and so the Huang–Rhys factor is 21. That makes the band 0.64 eV wide at half its height in the cold, and 0.71 eV at 300 K. The two states' parabolas cross 0.47 eV up, which is the classical barrier to capture without light. Any error in HSE06's gap passes into these energies. This capture is at the level (0/−1), 1.95 eV above the valence-band top and 2.76 eV below the conduction-band bottom. That isn't among the levels above, since the state at a charge of 0 misses being stable by 0.02 eV where it comes nearest. In that state, with one unpaired electron and 61% of the atoms' spin on one N, it has 1 W at 1.88 Å and 2 Lu at 2.31 to 2.34 Å, where O had 1 W at 1.84 Å and 2 Lu at 2.28 Å.", "The remaining notes are on the crystal's structure and ground state.", "Learned potentials relaxed some other structures of this formula and put them higher, and DFT didn't calculate them, so one may still be lower.", "The ground state's band edges weren't searched for again with spin–orbit coupling, so its gap with that may be too wide."]}, "run_times": {"this_property": ["Our DFT code, r²SCAN single point (36 atoms, 24 k-points): 49 s on 4 vCPUs (Intel Xeon Platinum 8488C).", "Our DFT code, HSE06 single point with band energies (36 atoms, 12 k-points, bands at 3 k-points): 3.9 min on 16 vCPUs (AMD EPYC).", "Our DFT code, r²SCAN single point with band energies (36 atoms, 50 k-points, bands at 4 k-points): 32 s on 4 vCPUs (Intel Xeon 6975P-C).", "Our DFT code, r²SCAN DFPT Γ-point phonons, permittivity and Born charges with their ground state (36 atoms, 24 k-points, further k-points of its own for the field's response): 1.8 min on 16 vCPUs (AMD EPYC).", "pydefect, finite-size charge corrections, 27 runs: 2 to 4 s each on 4 vCPUs (AMD EPYC), summing to 71 s.", "Its runs, timed or not, include those on the perfect crystal, and any on an element, but not those behind its hull of competing phases."]}}